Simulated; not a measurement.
{"formula": "Ho3CuSiSe7", "space_group": "P6_3", "property": "Bader charges", "method": {"name": "r²SCAN, with Bader's analysis of the density", "program": "our DFT code", "known_error": "In our tests on ten compounds of lanthanides with 4f in the core, our DFT code's charge on the lanthanide was 0.03 to 0.08 e higher than VASP's, and no other element's differed by more."}, "notes": ["Sites are numbered by element in the order of the structure's list, and are given only where an element's atoms differ by 0.05 e or more.", "A Bader charge is not an oxidation state: in a salt it's usually smaller, and in an alloy it also counts how the atoms share the space.", "Our own script averages the atoms' charges, and gives any maximum of the density on a bond between two like atoms of a non-metal or metalloid to those atoms.", "The remaining notes are on the crystal's structure and ground state.", "Ho is calculated as trivalent, with its 4f electrons held in the core, so their moment and levels are left out. Its PAW file is pslibrary's, regenerated with an added f projector that was set by agreement with VASP.", "r²SCAN puts Cu's and Ag's filled d levels too high, so such a compound's gap is typically 0.6 to 1.1 eV too narrow, and can close."], "structure": {"cell": {"a": 10.226, "c": 6.039}, "sites": [["Ho", "6c", 0.1373, 0.357, 0], ["Cu", "2a", 0, 0, 0.4378], ["Si", "2b", "1/3", "2/3", 0.5903], ["Se", "2b", "1/3", "2/3", 0.2162], ["Se", "6c", 0.0996, 0.5762, 0.7439], ["Se", "6c", 0.1034, 0.2617, 0.4575]], "relaxed_in": "r²SCAN", "starting_structure": "a calculated one from the Materials Project"}, "values": {"mean_charges_e": {"Ho": 1.91, "Cu": 0.27, "Si": 2.23, "Se": -1.18}, "charges_of_unlike_sites_e": {"Se1": -1.24, "Se2": -1.2, "Se3": -1.13}, "mean_basin_volumes_Å3": {"Ho": 16.2, "Cu": 14.1, "Si": 7.8, "Se": 29.0}}, "ground_state": {"method": "r²SCAN", "program": "our DFT code", "energy_above_hull_meV_per_atom": 8, "magnetic_order_without_4f_moments": "none"}, "run_times": {"this_property": ["Our DFT code, r²SCAN single point with Bader charges (24 atoms, 96 k-points): 39 s on 16 vCPUs (AMD EPYC)."]}}